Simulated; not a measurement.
{"property": "hyperfine couplings of a paramagnetic defect, as ESR and ENDOR would see them", "host": "α-quartz SiO₂", "formula": "SiO2", "defect": "Al on a site of Si next to a vacancy of O", "symbol": "Al_Si–v_O", "charge": 0, "spin_S": "1/2", "method": "Every coupling is calculated by DFT, and not measured, in the plane-wave PAW program VASP 6.6.1 (a patched build), with the tensors as in Szász, Hornos, Marsman and Gali (Phys. Rev. B 88, 075202). Each is under its method's name: the screened hybrid HSE06; DD-PBE0, an unscreened hybrid with a share of 1/ε∞ = 0.417 of exact exchange (with ε∞ from r²SCAN in our DFT code); the meta-GGA r²SCAN; or the GGA PBEsol. With less exact exchange a trapped carrier tends to spread further. The cell has 144 sites, on r²SCAN's lattice from our DFT code, with the Γ point alone, a cutoff of 400 eV and the PAW files Al_GW, O and Si_GW. The starting structure and the spin came from an earlier search over sites, shapes and spins, in r²SCAN and HSE06 in our DFT code. HSE06 relaxed it at that spin, aiming at forces under 0.05 eV/Å. Each method was then made self-consistent at that one structure and spin, from HSE06's orbitals. The contact term includes VASP's perturbative term for the core's polarisation at O, which VASP finds with a GGA's potential in every method. It leaves out the frozen core's polarisation at Al and Si. The calculation is scalar-relativistic, with no spin–orbit coupling, and so has no g shift and no orbital term. It has no vibrations either. Nuclear spins, moments and abundances are from EasySpin's table, after Stone (IAEA INDC(NDS)-0658 and 0650).", "lab_check": "For nuclei other than transition-metal guests' own, the method passed its check against 73 measured couplings of 45 centres: HSE06's median error in a coupling's size was 7%, with 65 within 30%. DD-PBE0's was 7%, r²SCAN's 10% and PBEsol's 19%. HSE06's median error in 16 measured quadrupole couplings' sizes was 8%, and 58 of 71 centres had the point group of their source's model. Signs weren't checked, and many of the measured values were read from abstracts or from others' tables. Another 8 measured centres have no finished calculation.", "known_error": "In tests in HSE06 on a few centres, the largest coupling of the atom with the most spin changed by up to 7% in a cell twice as large (5 centres, in SiC, AlN, Si₃N₄ and HfO₂), by up to 3% with a higher cutoff and finer grids (9 centres), and by under 1% when relaxed further (10). In the first two of those tests, weaker couplings changed by up to 11% and 6%. All of those were at the Γ point. For five more centres in smaller cells of InGaZnO₄, In₂O₃ and ZnO, three of them at a mean-value point, the higher cutoff and finer grids changed none by over 4%. In narrower gaps the spin reaches further, and the errors are larger: for Se⁺ in Si, in PBEsol, 512 sites on a mesh changed the nearest Si's coupling by about 20%, and a weaker one by over a factor of two. Each PAW file was tested on a few small radicals or free ions, against all-electron X2C in PySCF in the same functional, with the coupling's operator by our own code. Each isotope below has VASP's error in a for the worst test with s-like spin, and for the worst with pure p or d spin, whose a comes from polarisation alone, where there was such a test. Those errors are percentages of the all-electron HSE06 value, and a positive one lies on the side away from zero. With p or d spin, much of r²SCAN's and PBEsol's difference from HSE06 in a is this error in the core's treatment, so b and the atoms' spins compare the functionals more fairly. The field gradients weren't tested in that way. Quadrupole couplings of B, Zn, Ga, Ge and In may be somewhat off. Searching 61 defects again, with three times the random moves, found a lower state at 7 of their 183 stable charges (4%).", "definitions": "Couplings are for H = S·A·I, with the state's whole spin S, and include the sign of the isotope's magnetic moment. The isotropic part a is the contact term. The axial part b is half of the dipolar principal value of largest size, so an axial tensor has a + 2b along its axis and a − b across it. At g = 2, 28.0 MHz splits a line by 1 mT. Vzz is the electric field gradient's principal value of largest size, and η is |Vxx − Vyy|/|Vzz|. In the methods other than HSE06, b and Vzz are from the principal values whose axes lie nearest to HSE06's. An atom's spin is the net spin, in electrons, of all the space that is nearer to it than to any other atom, so a vacancy's is shared among its neighbours. The parts by angular momentum are those within its PAW sphere, which misses much of a diffuse orbital and can take in some of a neighbour's. Places are in Å from the defect's middle. They and the axes are in the Cartesian frame of the primitive cell below. A small v is a vacancy.", "notes": ["In the search this charge was never the lowest, at any Fermi level in the gap, so it would be seen only out of equilibrium, as after light or irradiation.", "The quadrupole coupling of Al may be somewhat too small, through its PAW file."], "structure_in_HSE06": {"in_words": "One Al lies on a 4-fold site of Si, with 3 O at 1.67 to 1.69 Å. A 2-fold site of O is empty, 1.69 Å from the Al.", "atoms_as_element_x_y_z_spin": ["Al 0.00 0.58 0.62 0.16", "Si 0.96 -1.72 -1.21 0.56", "O -0.57 1.78 -0.40 0.02", "O 1.61 0.65 1.07 0.03", "O -1.08 -0.09 1.73 0.02"]}, "spin_on_all_atoms_by_element": {"HSE06": {"Al": 0.16, "O": 0.27, "Si": 0.57}, "DD-PBE0": {"Al": 0.16, "O": 0.26, "Si": 0.59}, "r²SCAN": {"Al": 0.15, "O": 0.28, "Si": 0.57}, "PBEsol": {"Al": 0.16, "O": 0.29, "Si": 0.55}}, "isotopes": {"²⁷Al": {"I": "5/2", "γ/2π_MHz/T": 11.103, "Q_barn": 0.1466, "natural_abundance_percent": 100.0, "tests_on_radicals": {"with s-like spin": {"all_electron_a_in_HSE06_MHz": 640, "VASP's_error_percent": {"HSE06": -1, "r²SCAN": -5, "PBEsol": 0}}, "with pure p spin": {"all_electron_a_in_HSE06_MHz": -118, "VASP's_error_percent": {"HSE06": 4, "r²SCAN": 11, "PBEsol": -4}}, "VASP's_error_in_b_in_HSE06_percent": 0}}, "²⁹Si": {"I": "1/2", "γ/2π_MHz/T": -8.465, "natural_abundance_percent": 4.6832, "tests_on_radicals": {"with s-like spin": {"all_electron_a_in_HSE06_MHz": -416, "VASP's_error_percent": {"HSE06": 1, "r²SCAN": -5, "PBEsol": 2}}, "with pure p spin": {"all_electron_a_in_HSE06_MHz": -145, "VASP's_error_percent": {"HSE06": 3, "r²SCAN": -15, "PBEsol": 8}}, "VASP's_error_in_b_in_HSE06_percent": -1}}, "¹⁷O": {"I": "5/2", "γ/2π_MHz/T": -5.774, "Q_barn": -0.0256, "natural_abundance_percent": 0.038, "tests_on_radicals": {"with s-like spin": {"all_electron_a_in_HSE06_MHz": -275, "VASP's_error_percent": {"HSE06": 3, "r²SCAN": 15, "PBEsol": 6}}, "with pure p spin": {"all_electron_a_in_HSE06_MHz": -58.8, "VASP's_error_percent": {"HSE06": 5, "r²SCAN": 69, "PBEsol": 19}}, "VASP's_error_in_b_in_HSE06_percent": 2}}}, "about_the_shells": "No symmetry was imposed on the runs. The approximate point group has those of the crystal's operations that keep the nearby atoms within 0.07 Å (0.2 Å in a flexible network, if its bonds match), and the main spins and their couplings within 15%, in HSE06 or on a mesh if one was run. Spins and tensors are averaged over it, since the supercell and its k-point often have less symmetry than the defect. Where they split like nuclei by more than that, the group found is too low. A shell is the nuclei of one element that lie about as far from the defect's middle and whose principal values match within about 5% of the largest, by symmetry or by chance. Its values are their mean, and its place, neighbours and axis are those of one of them. Only the defect's own atoms, those with the most spin and the most strongly coupled are given, and none that lies nearly as close to the defect's image in the next cell. The values are for one frozen structure, whose spin can be gathered on fewer atoms than ESR finds. A real centre that hops or tunnels between like distortions shows their average, and one on another of the host's sites may differ.", "approximate_point_group": "C1", "shells": [{"nucleus": "²⁷Al", "count": 1, "role": "the defect's own", "place_Å": "0.00 0.58 0.62", "from_the_nearest_atom_with_the_most_spin_Å": 3.09, "neighbours": "3 O at 1.67 to 1.69 Å", "spin_on_each_atom": {"HSE06": 0.157, "DD-PBE0": 0.157, "r²SCAN": 0.154, "PBEsol": 0.158}, "spin_in_its_sphere_in_HSE06": {"s": 0.007, "p": 0.014, "d": 0.01}, "isotropic_a_MHz": {"HSE06": 56.9, "DD-PBE0": 51.1, "r²SCAN": 62.4, "PBEsol": 74.0}, "axial_b_MHz": {"HSE06": 7.63, "DD-PBE0": 7.57, "r²SCAN": 7.44, "PBEsol": 7.63}, "principal_values_in_HSE06_MHz": [72.2, 49.4, 49.2], "axis_of_b_in_HSE06": "-0.11 0.76 0.64", "quadrupole_coupling_eQVzz/h_MHz": {"HSE06": 26.5, "DD-PBE0": 27.2, "r²SCAN": 25.2, "PBEsol": 25.3}, "η_in_HSE06": 0.15}, {"nucleus": "²⁹Si", "count": 1, "role": "the one with the most spin in HSE06", "place_Å": "0.96 -1.72 -1.21", "neighbours": "3 O at 1.60 to 1.61 Å", "spin_on_each_atom": {"HSE06": 0.557, "DD-PBE0": 0.57, "r²SCAN": 0.552, "PBEsol": 0.526}, "spin_in_its_sphere_in_HSE06": {"s": 0.079, "p": 0.124, "d": 0.026}, "isotropic_a_MHz": {"HSE06": -712, "DD-PBE0": -722, "r²SCAN": -726, "PBEsol": -694}, "axial_b_MHz": {"HSE06": -45.1, "DD-PBE0": -46.6, "r²SCAN": -44.5, "PBEsol": -41.3}, "principal_values_in_HSE06_MHz": [-802, -667, -666], "axis_of_b_in_HSE06": "-0.57 0.68 0.46"}, {"nucleus": "¹⁷O", "count": 1, "place_Å": "1.88 -2.36 -0.06", "from_the_nearest_atom_with_the_most_spin_Å": 1.6, "neighbours": "2 Si at 1.60 to 1.62 Å", "spin_on_each_atom": {"HSE06": 0.057, "DD-PBE0": 0.056, "r²SCAN": 0.057, "PBEsol": 0.059}, "spin_in_its_sphere_in_HSE06": {"s": 0.008, "p": 0.038}, "isotropic_a_MHz": {"HSE06": -74.0, "DD-PBE0": -75.3, "r²SCAN": -76.8, "PBEsol": -72.0}, "core's_part_of_a_in_HSE06_MHz": 5.36, "axial_b_MHz": {"HSE06": -8.49, "DD-PBE0": -8.38, "r²SCAN": -8.79, "PBEsol": -8.46}, "principal_values_in_HSE06_MHz": [-90.9, -65.8, -65.1], "axis_of_b_in_HSE06": "0.78 -0.63 -0.01", "quadrupole_coupling_eQVzz/h_MHz": {"HSE06": -5.53, "DD-PBE0": -5.62, "r²SCAN": -5.28, "PBEsol": -5.25}, "η_in_HSE06": 0.1}, {"nucleus": "¹⁷O", "count": 1, "place_Å": "-0.01 -2.82 -1.88", "from_the_nearest_atom_with_the_most_spin_Å": 1.61, "neighbours": "2 Si at 1.61 to 1.63 Å", "spin_on_each_atom": {"HSE06": 0.042, "DD-PBE0": 0.041, "r²SCAN": 0.042, "PBEsol": 0.044}, "spin_in_its_sphere_in_HSE06": {"s": 0.007, "p": 0.026}, "isotropic_a_MHz": {"HSE06": -65.5, "DD-PBE0": -65.7, "r²SCAN": -69.2, "PBEsol": -65.4}, "core's_part_of_a_in_HSE06_MHz": 3.32, "axial_b_MHz": {"HSE06": -5.96, "DD-PBE0": -5.86, "r²SCAN": -6.24, "PBEsol": -5.96}, "principal_values_in_HSE06_MHz": [-77.4, -59.9, -59.2], "axis_of_b_in_HSE06": "-0.11 0.88 0.46", "quadrupole_coupling_eQVzz/h_MHz": {"HSE06": -5.74, "DD-PBE0": -5.82, "r²SCAN": -5.51, "PBEsol": -5.46}, "η_in_HSE06": 0.26}, {"nucleus": "¹⁷O", "count": 1, "place_Å": "1.84 -1.03 -2.35", "from_the_nearest_atom_with_the_most_spin_Å": 1.6, "neighbours": "2 Si at 1.60 to 1.62 Å", "spin_on_each_atom": {"HSE06": 0.07, "DD-PBE0": 0.068, "r²SCAN": 0.071, "PBEsol": 0.074}, "spin_in_its_sphere_in_HSE06": {"s": 0.005, "p": 0.054}, "isotropic_a_MHz": {"HSE06": -37.6, "DD-PBE0": -39.9, "r²SCAN": -40.6, "PBEsol": -34.7}, "core's_part_of_a_in_HSE06_MHz": 9.09, "axial_b_MHz": {"HSE06": -12.0, "DD-PBE0": -11.8, "r²SCAN": -12.4, "PBEsol": -12.0}, "principal_values_in_HSE06_MHz": [-61.6, -26.0, -25.2], "axis_of_b_in_HSE06": "-0.65 0.32 0.69", "quadrupole_coupling_eQVzz/h_MHz": {"HSE06": -5.36, "DD-PBE0": -5.46, "r²SCAN": -5.1, "PBEsol": -5.08}, "η_in_HSE06": 0.42}, {"nucleus": "¹⁷O", "count": 1, "place_Å": "1.61 0.65 1.07", "from_the_nearest_atom_with_the_most_spin_Å": 3.35, "neighbours": "1 Si at 1.60 Å and 1 Al at 1.68 Å", "spin_on_each_atom": {"HSE06": 0.033, "DD-PBE0": 0.031, "r²SCAN": 0.034, "PBEsol": 0.038}, "spin_in_its_sphere_in_HSE06": {"s": 0.003, "p": 0.023}, "isotropic_a_MHz": {"HSE06": -22.7, "DD-PBE0": -23.0, "r²SCAN": -25.2, "PBEsol": -22.3}, "core's_part_of_a_in_HSE06_MHz": 3.53, "axial_b_MHz": {"HSE06": -4.94, "DD-PBE0": -4.71, "r²SCAN": -5.36, "PBEsol": -5.36}, "principal_values_in_HSE06_MHz": [-32.6, -17.8, -17.7], "axis_of_b_in_HSE06": "0.38 0.69 0.61", "quadrupole_coupling_eQVzz/h_MHz": {"HSE06": -3.74, "DD-PBE0": -3.82, "r²SCAN": -3.49, "PBEsol": -3.5}, "η_in_HSE06": 0.06}, {"nucleus": "¹⁷O", "count": 1, "place_Å": "-0.57 1.78 -0.40", "from_the_nearest_atom_with_the_most_spin_Å": 3.9, "neighbours": "1 Si at 1.59 Å and 1 Al at 1.67 Å", "spin_on_each_atom": {"HSE06": 0.023, "DD-PBE0": 0.022, "r²SCAN": 0.025, "PBEsol": 0.027}, "spin_in_its_sphere_in_HSE06": {"s": 0.002, "p": 0.015}, "isotropic_a_MHz": {"HSE06": -12.9, "DD-PBE0": -12.9, "r²SCAN": -14.7, "PBEsol": -13.3}, "core's_part_of_a_in_HSE06_MHz": 2.39, "axial_b_MHz": {"HSE06": -3.34, "DD-PBE0": -3.18, "r²SCAN": -3.85, "PBEsol": -3.55}, "principal_values_in_HSE06_MHz": [-19.6, -9.6, -9.55], "axis_of_b_in_HSE06": "-0.24 0.93 0.27", "quadrupole_coupling_eQVzz/h_MHz": {"HSE06": -4.09, "DD-PBE0": -4.16, "r²SCAN": -3.77, "PBEsol": -3.85}, "η_in_HSE06": 0.35}, {"nucleus": "¹⁷O", "count": 1, "place_Å": "-1.08 -0.09 1.73", "from_the_nearest_atom_with_the_most_spin_Å": 3.93, "neighbours": "1 Si at 1.60 Å and 1 Al at 1.69 Å", "spin_on_each_atom": {"HSE06": 0.017, "DD-PBE0": 0.016, "r²SCAN": 0.018, "PBEsol": 0.019}, "spin_in_its_sphere_in_HSE06": {"s": 0.002, "p": 0.01}, "isotropic_a_MHz": {"HSE06": -14.1, "DD-PBE0": -13.8, "r²SCAN": -16.1, "PBEsol": -14.9}, "core's_part_of_a_in_HSE06_MHz": 1.46, "axial_b_MHz": {"HSE06": -2.27, "DD-PBE0": -2.16, "r²SCAN": -2.63, "PBEsol": -2.38}, "principal_values_in_HSE06_MHz": [-18.7, -11.9, -11.8], "axis_of_b_in_HSE06": "-0.30 0.37 0.88", "quadrupole_coupling_eQVzz/h_MHz": {"HSE06": -4.02, "DD-PBE0": -4.09, "r²SCAN": -3.77, "PBEsol": -3.78}, "η_in_HSE06": 0.16}], "agreement_between_methods": {"about": "Each is against HSE06. The overlap is 1 − Σ|s − s′|/Σ(|s| + |s′|) over all atoms, and is 1 where their spins are the same. The counts and the mean are over the shells above that have a principal value of 5 MHz or more in HSE06, and the mean is of the changes' sizes, in the principal value whose axis lies nearest to that of HSE06's largest.", "DD-PBE0": {"overlap_of_the_atoms'_spins": 0.99, "shells_with_the_same_sign_of_a": "8 of 8", "same_strongest_shell": true, "mean_change_in_the_largest_principal_value_percent": 2}, "r²SCAN": {"overlap_of_the_atoms'_spins": 0.99, "shells_with_the_same_sign_of_a": "8 of 8", "same_strongest_shell": true, "mean_change_in_the_largest_principal_value_percent": 8}, "PBEsol": {"overlap_of_the_atoms'_spins": 0.97, "shells_with_the_same_sign_of_a": "8 of 8", "same_strongest_shell": true, "mean_change_in_the_largest_principal_value_percent": 6}}, "host_crystal": {"space_group": "P3_221", "primitive_cell_Å": ["4.9192 0.0000 0.0000", "-2.4596 4.2602 0.0000", "0.0000 0.0000 5.4160"], "supercell_matrix": [[-2, 1, 0], [-2, -3, 0], [2, 1, 2]], "nearest_image_Å": 13}, "run_times": ["a rough start in PBEsol or PBEsol+U, an HSE06 relaxation, and the couplings in HSE06 and then in the three other methods, in VASP (143 atoms): 4,923 s on 16 vCPUs (AMD EPYC)."]}